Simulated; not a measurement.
{"formula": "LaPdScTe3", "space_group": "P2_1/m", "property": "relaxed structure and formation energy", "method": {"name": "r²SCAN+rVV10", "program": "dft"}, "notes": ["The values with spin–orbit coupling rest on a further run, with no atom moved. All the others leave it out.", "The hull is built from a list of measured and predicted phases of these elements, in the same method. Most of those were relaxed by a learned potential and then loosely by DFT, which in a few left the potential's cell as it was.", "In our tests the cohesive energies of 22 transition metals missed by 0.4 eV per atom on average, and a compound carries its elements' errors in proportion.", "A label such as Te1 counts that element's sites, in the structure's order.", "Our list of phases has no other structure of this formula, so none was compared."], "caution": "Some of these results are doubtful; see the notes after them.", "structure": {"cell": {"a": 7.898, "b": 4.207, "c": 10.084, "beta": 104.04}, "sites": [["La", "2e", 0.2209, 0.25, 0.2963], ["Pd", "2e", 0.0835, 0.25, 0.5949], ["Sc", "2e", 0.6898, 0.25, 0.1757], ["Te", "2e", 0.0723, 0.25, 0.8588], ["Te", "2e", 0.579, 0.25, 0.8651], ["Te", "2e", 0.7138, 0.25, 0.459]], "relaxed_in": "r²SCAN+rVV10", "before_relaxation": {"source": "a calculated one from the Alexandria database", "space_group": "P2_1/m", "cell": {"a": 7.953, "b": 4.222, "c": 10.117, "beta": 103.52}, "sites": [["La", "2e", 0.2137, 0.25, 0.2932], ["Pd", "2e", 0.0855, 0.25, 0.5963], ["Sc", "2e", 0.6881, 0.25, 0.1777], ["Te", "2e", 0.0752, 0.25, 0.8618], ["Te", "2e", 0.5804, 0.25, 0.865], ["Te", "2e", 0.7141, 0.25, 0.4618]]}}, "values": {"formation_energy_eV_per_atom": -1.431, "energy_above_hull_meV_per_atom": 7, "cohesive_energy_eV_per_atom": 4.83, "band_gap_eV": 0.0, "states_at_fermi_level_per_eV_per_atom": 0.05, "unenhanced_sommerfeld_coefficient_mJ_per_K2_per_mol_of_atoms": 0.13, "density_g_per_cm3": 6.88, "volume_Å3_per_atom": 27.09, "magnetic_order": "none", "formation_energy_with_spin_orbit_eV_per_atom": -1.422, "band_gap_with_spin_orbit_eV": 0.0, "states_at_fermi_level_with_spin_orbit_per_eV_per_atom": 0.06, "dimensions_of_bonding": 3, "is_polar": false, "nearest_neighbours_Å": {"Pd–Te": 2.68, "Sc–Te": 2.82, "La–Te": 3.19}, "neighbours": {"La": "7 Te (6 at 3.19 to 3.29 and 1 at 3.84 Å) and 3 Pd (1 at 3.44 and 2 at 3.56 Å) [1 more Te at 4.28 Å]", "Pd": "4 Te (1 at 2.68, 2 at 2.78 and 1 at 2.91 Å), 2 Pd at 2.93 Å, 2 Sc at 3.31 Å and 3 La (1 at 3.44 and 2 at 3.56 Å) [PdTe₄ tetrahedron, angles 99 to 118°]", "Sc": "6 Te at 2.82 to 3.04 Å and 2 Pd at 3.31 Å [ScTe₆ octahedron, angles 81 to 104°]", "Te1": "1 Pd at 2.68 Å, 2 Sc at 2.90 Å and 2 La at 3.24 Å", "Te2": "3 Sc (2 at 2.95 and 1 at 3.04 Å) and 2 La at 3.29 Å", "Te3": "3 Pd (2 at 2.78 and 1 at 2.91 Å), 1 Sc at 2.82 Å and 3 La (2 at 3.19 and 1 at 3.84 Å)"}, "lowest_mixture_of_other_formulas": [{"formula": "La3ScTe6", "space_group": "Pnnm", "share_of_atoms": 0.556, "formation_energy_eV_per_atom": -1.788, "structure_is_by_analogy": true}, {"formula": "Sc2Te3", "space_group": "Fddd", "share_of_atoms": 0.202, "formation_energy_eV_per_atom": -1.442, "structure_is_from": "the Materials Project"}, {"formula": "Sc2Pd8Te", "space_group": "P4/mmm", "share_of_atoms": 0.167, "formation_energy_eV_per_atom": -0.74, "structure_is_by_analogy": true}, {"formula": "Pd3Te2", "space_group": "R32", "share_of_atoms": 0.076, "formation_energy_eV_per_atom": -0.389, "structure_is_from": "OQMD"}], "energy_above_that_mixture_meV_per_atom": 7}, "notes_on_the_results": {"notes": ["DFT reaches this structure both by itself and after a learned potential has taken the relaxation's first steps. No distortion of lower symmetry was looked for, except any that an order of spins or orbitals brings, so the crystal may be unstable against one.", "The states at the Fermi level are averaged over about 0.1 eV. Its bands overlap so little that this average may be what gives it most of them, so they and the Sommerfeld coefficient are only rough.", "Through its 7 Te, La shares faces with 2 La and 1 Sc, edges with 2 La, 3 Pd and 1 Sc, and corners with 5 Pd and 8 Sc. Through its 4 Te, Pd shares edges with 3 La, 2 Pd and 2 Sc, and corners with 5 La, 2 Pd (Pd–Te–Pd 99°) and 1 Sc. Through its 6 Te, Sc shares a face with 1 La, edges with 1 La, 2 Pd and 4 Sc, and corners with 8 La and 1 Pd.", "The formation energy is relative to double hcp La, fcc Pd (ferromagnetic in r²SCAN+rVV10, unlike the real metal; the moments lower that metal by about 10 meV per Pd atom), hcp Sc (ferromagnetic in r²SCAN+rVV10, unlike the real metal; the moments lower that metal by about 40 meV per Sc atom) and trigonal Te.", "No lower state came from starting with parallel spins.", "It has no gap, as the valence and conduction bands overlap, by at least 0.18 eV.", "With spin–orbit coupling it has no gap, as the valence and conduction bands overlap by at least 0.17 eV. Without it there is none, as they overlap by at least 0.18 eV. The two overlaps come from different k-points, so a change in them needn't all be the coupling's.", "Its bands, in r²SCAN+rVV10, touch or overlap only slightly, and that functional can close a real gap."], "on_the_method": {"known_error": "On compounds with a large volume per atom in our tests, it missed measured formation enthalpies by 0.06 eV per atom and volumes by 1.7% on average. Its competing phases and elements may have used any of our builds. Put on one zero, their energies agreed within 0.13 meV per atom in nine of ten, but about one magnetic run in fifty ended in another state."}}, "run_times": {"relaxation_and_ground_state": ["The learned potential PET-MAD, first guess at the structure, which DFT may not use (12 atoms): 14 s on 4 vCPUs (AMD EPYC).", "r²SCAN+rVV10 single point, 2 runs (12 atoms, 30 k-points, spin-polarised): 16 s each on 4 vCPUs (AMD EPYC).", "r²SCAN+rVV10 single point, 4 runs (12 atoms): from 10 s (100 k-points, light settings) to 16 s (100 k-points, spin-polarised, light settings) on 16 vCPUs (AMD EPYC), summing to 52 s.", "r²SCAN+rVV10 relaxation, 2 runs (12 atoms): 11 s (48 k-points, 5 steps) and 29 s (120 k-points, 8 steps) on 16 vCPUs (AMD EPYC).", "r²SCAN+rVV10 single point with band energies, 3 runs (12 atoms, 140 k-points): from 10 s (bands at 20 k-points) to 21 s (bands at 222 k-points) on 16 vCPUs (AMD EPYC), summing to 45 s.", "r²SCAN+rVV10 single point with density of states (12 atoms, 70 k-points, 560-point k-mesh for the density of states): 18 s on 16 vCPUs (AMD EPYC).", "r²SCAN+rVV10+SOC single point with density of states (12 atoms, 70 k-points, 560-point k-mesh for the density of states): 66 s on 16 vCPUs (AMD EPYC).", "r²SCAN+rVV10+SOC single point with band energies (12 atoms, 70 k-points, bands at 15 k-points): 29 s on 16 vCPUs (AMD EPYC).", "Together these used 70 vCPU-minutes."]}}